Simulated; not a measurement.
{"formula": "Sc2NbRh5B2", "space_group": "P4/mbm", "property": "optical response and colour of a metal", "method": {"name": "r²SCAN", "program": "dft", "known_error": "In our tests on 21 metals, its reflectance near 633 nm missed the measured one by 4 percentage points in the median, but by 19 to 28 in copper, TiN and AuAl₂, and in an earlier test by 38 in VN."}, "notes": ["The spectrum is that of independent particles, without local fields or spin–orbit coupling. The free electrons' damping isn't calculated, but taken as 0.1 eV. The transitions between bands are smeared by 0.1 eV, and their lifetimes, which would smooth peaks and dips, are left out.", "A reflectance is a flat surface's at normal incidence, and the colour is that of its mirror reflection in daylight. They and ε are means over polarisations. The film is free-standing and has that mean ε, and the sunlight is AM1.5G. The sphere is far smaller than the wavelength, and a value for a range is a mean over photon energy.", "The lowest plasmon is taken as the first energy at which ε₁ rises through zero with an ε₂ under 2, or under 5 if that zero is sharp. The strongest peak of energy loss can lie far higher. Over 8 eV ε₁ often grazes zero, so the plasmon can be many eV wide, and another zero could have counted. Its energy hasn't been tested against measurement."], "values": {"unscreened_plasma_energy_of_free_electrons_eV": 3.89, "least_unscreened_plasma_energy_over_polarisations_eV": 1.94, "polarisation_of_plasmon_and_onset": "along c", "lowest_plasmon_eV": 20.52, "interband_onset_eV": null, "reflectance_percent": {"450 nm": 51, "550 nm": 51, "633 nm": 50, "650 nm": 50}, "permittivity_at_633_nm": {"ε1": 11, "ε2": 21}, "interband_ε2": {"0.5 eV": 37, "0.75 eV": 31, "1 eV": 29, "1.25 eV": 23, "1.5 eV": 21, "2 eV": 22, "3 eV": 21, "5 eV": 13}, "colour_CIELAB": {"L*": 77, "a*": 0, "b*": 0, "C*": 0}, "sunlight_absorbed_by_an_opaque_piece_percent": 45, "daylight_through_a_10_nm_film_percent": 20, "width_of_hyperbolic_range_eV": 0.0, "absorption_of_a_small_sphere_in_water_um2_per_um3": {"400 to 700 nm": 10, "700 to 1350 nm": 4.8}, "mean_interband_ε2_from_800_to_2500_nm": 27}, "structure": {"cell": {"a": 9.239, "c": 3.215}, "sites": [["Sc", "4g", 0.1737, 0.6737, 0], ["Nb", "2a", 0, 0, 0], ["Rh", "2c", 0, 0.5, 0.5], ["Rh", "8j", 0.0717, 0.2184, 0.5], ["B", "4g", 0.3793, 0.8793, 0]], "relaxed_in": "r²SCAN", "starting_structure": "a calculated one from the Alexandria database"}, "ground_state": {"method": "r²SCAN", "program": "dft", "energy_above_hull_meV_per_atom": 39, "magnetic_order": "none"}, "notes_on_the_results": {"notes": ["The free electrons' plasma energy is 3.89 eV (1.9 across c and 6.2 along c). The plasmon is given for light polarised along c, where the crystal conducts best. That polarisation's ε₁ first rises through zero at 1.71 eV, but with an ε₂ of 16 that is too damped to count as a plasmon. The lowest zero that is sharp, or has little loss, is the plasmon at 20.52 eV.", "For light polarised along c, the ε₂ of the transitions between bands is already over 1 at 0.3 eV, the lowest energy that is looked at, so no onset is given. A clear window, in which it stays under 1 just above the plasmon, is looked for only where the plasmon lies under 5 eV.", "The absorption of a small sphere of it in water has no strong, clear peak between 0.5 and 5 eV, but rises to 41 μm² per μm³ by 5 eV. The sphere's plasmon needs ε₁ near −3.5 and a small ε₂.", "From 0.3 eV, the lowest energy that is looked at, to 1.71 eV, ε₁ is negative for one polarisation and positive for another, and that is the widest of several such stretches. But to count as hyperbolic it has to be larger in size than ε₂ in both, and no such range is 0.05 eV wide. Within that stretch it comes nearest at 0.88 eV, where ε is 19 + 30i across c and −35 + 32i along c."]}, "run_times": {"this_property": ["r²SCAN single point with independent-particle optics (20 atoms, 224 k-points, 112-point k-mesh for the optics, 298 bands, k·p interpolation between the k-points): 7.0 min on 4 vCPUs (Intel Xeon)."]}}